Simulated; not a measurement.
{"formula": "TiFeNiZn", "space_group": "F-43m", "property": "optical response and colour of a metal", "method": {"name": "r²SCAN", "program": "dft", "known_error": "In our tests on 21 metals, its reflectance near 633 nm missed the measured one by 4 percentage points in the median, but by 19 to 28 in copper, TiN and AuAl₂, and in an earlier test by 38 in VN."}, "notes": ["The spectrum is that of independent particles, without local fields or spin–orbit coupling. The free electrons' damping isn't calculated, but taken as 0.1 eV. The transitions between bands are smeared by 0.1 eV, and their lifetimes, which would smooth peaks and dips, are left out.", "A reflectance is a flat surface's at normal incidence, and the colour is that of its mirror reflection in daylight. They and ε are means over polarisations. The film is free-standing and has that mean ε, and the sunlight is AM1.5G. The sphere is far smaller than the wavelength, and a value for a range is a mean over photon energy. The dip is the lowest clear local minimum from 390 to 750 nm, and its place is only rough.", "These are the figures of the magnetic order that is given, and can change much with that order. The plasma energy and colour can be far off if the moments are false. Its magnetic order, with its orbitals, has less symmetry than the structure, and so adds to any difference between polarisations. Domains, or warmth, would average that part out.", "The lowest plasmon is taken as the first energy at which ε₁ rises through zero with an ε₂ under 2, or under 5 if that zero is sharp. The strongest peak of energy loss can lie far higher. Over 8 eV ε₁ often grazes zero, so the plasmon can be many eV wide, and another zero could have counted. Its energy hasn't been tested against measurement.", "The remaining notes are on the crystal's structure and ground state.", "r²SCAN puts the magnetic metals Cr, Fe and Co too low in energy beside many of their compounds, so one that has been made can seem unstable, most of all where that element is among its competing phases.", "r²SCAN can give a metal moments that are too large, or that the real one lacks, and can choose the wrong order."], "caution": "The crystal's structure or ground state is in some doubt; see the notes after the results.", "values": {"unscreened_plasma_energy_of_free_electrons_eV": 2.02, "lowest_plasmon_eV": 15.2, "interband_onset_eV": null, "reflectance_percent": {"450 nm": 57, "550 nm": 52, "633 nm": 52, "650 nm": 51}, "permittivity_at_633_nm": {"ε1": 6.7, "ε2": 23}, "dip_in_reflectance": {"wavelength_nm": 670, "reflectance_percent": 49}, "interband_ε2": {"0.5 eV": 110, "0.75 eV": 49, "1 eV": 37, "1.25 eV": 28, "1.5 eV": 22, "2 eV": 23, "3 eV": 20, "5 eV": 7.8}, "colour_CIELAB": {"L*": 78, "a*": 2, "b*": -4, "C*": 4}, "sunlight_absorbed_by_an_opaque_piece_percent": 42, "daylight_through_a_10_nm_film_percent": 20, "width_of_hyperbolic_range_eV": null, "absorption_of_a_small_sphere_in_water_um2_per_um3": {"400 to 700 nm": 11, "700 to 1350 nm": 5.6}, "mean_interband_ε2_from_800_to_2500_nm": 42}, "structure": {"cell": {"a": 5.853}, "sites": [["Ti", "4a", 0, 0, 0], ["Fe", "4c", 0.25, 0.25, 0.25], ["Ni", "4d", 0.75, 0.75, 0.75], ["Zn", "4b", 0.5, 0.5, 0.5]], "relaxed_in": "r²SCAN", "starting_structure": "a calculated one from the Open Quantum Materials Database"}, "ground_state": {"method": "r²SCAN", "program": "dft", "energy_above_hull_meV_per_atom": 109, "magnetic_order": "antiferromagnetic"}, "notes_on_the_results": {"notes": ["The mean ε₁ first rises through zero at 1.53 eV, but with an ε₂ of 22 that is too damped to count as a plasmon. The lowest zero that is sharp, or has little loss, is the plasmon at 15.20 eV.", "Up to 8 eV, the mean ε₂ of the transitions between bands has local peaks of 25 at 2.7 eV and 6.4 at 7.3 eV. It is already over 1 at 0.3 eV, the lowest energy that is looked at, so no onset is given. A clear window, in which it stays under 1 just above the plasmon, is looked for only where the plasmon lies under 5 eV.", "At 633 nm, depending on the polarisation, the reflectance runs from 51 to 54%, a contrast of 3 points.", "The absorption of a small sphere of it in water has no strong, clear peak between 0.5 and 5 eV, but rises to 68 μm² per μm³ by 5 eV. The sphere's plasmon needs ε₁ near −3.5 and a small ε₂.", "From 1.13 eV to 1.59 eV, ε₁ is negative for one polarisation and positive for another, and that is the widest of several such stretches. But to count as hyperbolic it has to be larger in size than ε₂ in both, and no such range is 0.05 eV wide. Within that stretch it comes nearest at 1.32 eV, where ε is −6.0 + 27i along a and 4.3 + 26i along c.", "The order of its spins splits polarisations that the structure makes alike, so its contrast between polarisations and any hyperbolic range may owe something to that order, and aren't given as values.", "The remaining notes are on the crystal's structure and ground state.", "In its magnetic order, a distortion strains the crystal by up to 1.8%, which is averaged out in the structure that is given."]}, "run_times": {"this_property": ["r²SCAN single point with independent-particle optics (8 atoms, 864 k-points, 123 bands, k·p interpolation between the k-points, spin-polarised): 3.7 min on 4 vCPUs (AMD EPYC)."]}}